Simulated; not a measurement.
{"formula": "VRhPdCu", "space_group": "P4mm", "property": "magnetic ordering temperature, exchange couplings and magnons", "method": {"name": "r²SCAN linear response, with a classical Monte Carlo", "program": "The DFT code and UppASD 6.0.2"}, "notes": ["The spins are turned slightly, with all the electrons free to relax, and the energy is mapped on E = −Σ J e·e over pairs of unit vectors, so a positive J favours parallel spins.", "The Curie–Weiss temperature is much rougher than an ordering temperature, and can have the wrong sign where couplings compete.", "A coupling's neighbours are the number of such pairs that an atom of its first site has, on average.", "The remaining notes are on the crystal's structure and ground state.", "r²SCAN can give a metal moments that are too large, or that the real one lacks, and can choose the wrong order."], "caution": "Some of these results are doubtful; see the notes after them.", "values": {"neel_temperature_K": 256, "mean_field_temperature_K": 308, "curie_weiss_temperature_K": 174, "model_keeps_the_order": true, "magnon_bandwidth_meV": 209, "fastest_magnon_speed_km_per_s": 37, "slowest_magnon_speed_km_per_s": 26, "mean_spins_with_what_they_induce_μB": {"V": 0.98}, "chief_couplings": [{"pair": "V–V", "distance_Å": 3.1, "neighbours": 4, "spins": "parallel", "J_meV": 1.8}, {"pair": "V–V", "distance_Å": 4.38, "neighbours": 4, "spins": "parallel", "J_meV": 8.7}, {"pair": "V–V", "distance_Å": 5.63, "neighbours": 2, "spins": "opposed", "J_meV": -8.5}, {"pair": "V–V", "distance_Å": 6.19, "neighbours": 4, "spins": "parallel", "J_meV": 3.3}, {"pair": "V–V", "distance_Å": 6.42, "neighbours": 8, "spins": "opposed", "J_meV": -0.7}, {"pair": "V–V", "distance_Å": 6.92, "neighbours": 8, "spins": "parallel", "J_meV": 0.8}]}, "structure": {"cell": {"a": 3.097, "c": 5.627}, "sites": [["V", "1a", 0, 0, 0], ["Rh", "1b", 0.5, 0.5, 0.2236], ["Pd", "1b", 0.5, 0.5, 0.7256], ["Cu", "1a", 0, 0, 0.4791]], "relaxed_in": "r²SCAN", "starting_structure": "a calculated one from the Alexandria database"}, "ground_state": {"method": "r²SCAN", "program": "dft", "energy_above_hull_meV_per_atom": 57, "magnetic_order": "antiferromagnetic"}, "notes_on_the_results": {"notes": ["In this calculation it is a metal. The moment on Rh (0.11 μB) counts as induced, and not as a spin. Induced moments are by Hirshfeld's partitioning.", "All of one atom's couplings add up to: V +79.5 meV. In such a sum each counts as positive where it favours this order. The model fades them out between 12 and 24 Å, and each sum is of the faded ones, though the chief couplings are given whole. In the model, parallel spins lie 17 meV per spin above this order, with the structure held.", "In the model this order is stable against every small turn, so no spiral, canting or other order lies lower.", "Moments this small change their size as they turn, which the model leaves out, so the temperatures may be wrong by a factor of two or more.", "The magnons are from linear spin-wave theory without anisotropy. The higher magnons would be broadened by the electrons' spin flips. The model holds these small moments at a fixed size, so its magnons may be far off.", "The response is on a k-mesh of 972 points, with a smearing of 0.1 eV.", "A metal's distant couplings converge slowly. In our test on 142 metals of up to 16 atoms, by the force theorem, a k-mesh 1.5 times as fine, with the couplings faded out by 36 Å, changed the mean-field temperature by a median 1%. It changed those stiffnesses and magnon speeds that we would give as values by a median 3%, and one in ten by over 14%, and it reversed the order's stability against small turns in 9 of the metals."]}, "run_times": {"this_property": ["r²SCAN single point (8 atoms, 144 k-points, spin-polarised, light settings): 11 s on 4 vCPUs (Intel Xeon).", "r²SCAN single point with exchange couplings (8 atoms, 972 k-points, spin-polarised): 7.0 min on 8 vCPUs (Intel Xeon).", "UppASD, classical Heisenberg Monte Carlo temperature scan with the model's ground state and spin waves (2 spins and 1,064 couplings per cell, supercells of some thousands of spins): 6.7 min on 2 vCPUs (Intel Xeon).", "Together these used 70 vCPU-minutes."]}}